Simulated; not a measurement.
{"formula": "Ho(CH3ON)2(HCO2)3", "space_group": "C2", "property": "relaxed structure and formation energy", "method": {"name": "r²SCAN", "program": "our DFT code", "known_error": "On compounds of trivalent lanthanides with 4f in the core in our tests, it missed measured volumes by 1.5% and five formation enthalpies by 0.1 eV per atom on average. Its competing phases and elements may have used one too. Put on one zero, their energies agreed within 0.13 meV per atom in nine of ten, but about one magnetic run in fifty ended in another state."}, "notes": ["The hull is built from a list of measured and predicted phases of these elements, in the same method. Most of those were relaxed by a learned potential and then loosely by DFT, which in a few left the potential's cell as it was.", "The formation energy leaves out zero-point energy, which matters with so much hydrogen, and in our tests those of compounds rich in N–H bonds lay 0.06 to 0.19 eV per atom below their measured enthalpies.", "An organic compound can lie far above the hull and still keep, since its bonds change only over high barriers.", "A label such as H1 counts that element's sites, in the structure's order.", "Another structure of this formula may hold other molecules, as an isomer does, and then isn't a form of the same compound.", "Ho is calculated as trivalent, with its 4f electrons held in the core, so their moment and levels are left out. Its PAW file is pslibrary's, regenerated with an added f projector that was set by agreement with VASP.", "Holding 4f in the core leaves false steps in formation energy from one lanthanide to the next. In our tests against measurement, and relative to La₂O₃, the sesquioxides in plain r²SCAN are bound too weakly by 0.4 eV for each Pr, 0.25 for Nd and 0.1 for Sm, and too strongly by up to 0.1 for Tb to Er and 0.2 for Tm. Gd's and Lu's, with 4f in the valence, are 0.15 and 0.2 too weak on that scale. The steps are smaller in alloys. The energy above the hull mostly cancels these steps. A frozen 4f shell overstates the lanthanides' contraction. In our r²SCAN tests against measured cells, insulators' volumes were typically 2% too large with Pr or Nd and 1 to 2% too small with Dy to Tm, against 0.5% too large with Y, La or Lu.", "The gap in r²SCAN is usually too narrow, but the 4f levels that are left out, above all Pr's and Tb's, can really lie inside a wide gap, and make the real one narrower still."], "structure": {"cell": {"a": 11.24, "b": 7.048, "c": 6.506, "beta": 108.93}, "sites": [["N", "4c", 0.151, 0, 0.9692], ["H", "2a", 0, 0.6039, 0], ["H", "4c", 0.0113, 0.978, 0.681], ["H", "4c", 0.1249, 0.1371, 0.9736], ["H", "4c", 0.1872, 0.148, 0.3881], ["H", "4c", 0.2197, 0.941, 0.0965], ["Ho", "2b", 0, 0.5179, 0.5], ["C", "2a", 0, 0.449, 0], ["C", "4c", 0.0884, 0.9002, 0.7979], ["C", "4c", 0.2386, 0.2195, 0.5421], ["O", "4c", 0.004, 0.3652, 0.831], ["O", "4c", 0.1116, 0.7322, 0.7652], ["O", "4c", 0.1473, 0.6857, 0.3713], ["O", "4c", 0.1755, 0.3309, 0.619]], "relaxed_in": "r²SCAN", "before_relaxation": {"source": "a measured one from the Crystallography Open Database", "space_group": "C2", "cell": {"a": 11.249, "b": 7.13, "c": 6.573, "beta": 109.51}, "sites": [["N", "4c", 0.1534, 0, 0.9639], ["H", "2a", 0, 0.5754, 0], ["H", "4c", 0.022, 0.9528, 0.6949], ["H", "4c", 0.1338, 0.1154, 0.9743], ["H", "4c", 0.1955, 0.1722, 0.3958], ["H", "4c", 0.2155, 0.9501, 0.0636], ["Ho", "2b", 0, 0.5117, 0.5], ["C", "2a", 0, 0.4449, 0], ["C", "4c", 0.0895, 0.8954, 0.7988], ["C", "4c", 0.2358, 0.2163, 0.5351], ["O", "4c", 0.0075, 0.3663, 0.8353], ["O", "4c", 0.1091, 0.729, 0.7661], ["O", "4c", 0.1537, 0.6712, 0.3822], ["O", "4c", 0.1706, 0.314, 0.6145]]}}, "values": {"formation_energy_eV_per_atom": -1.069, "energy_above_hull_meV_per_atom": 121, "band_gap_eV": 5.13, "gap_is_direct": false, "least_direct_gap_eV": 5.2, "density_g_per_cm3": 2.66, "volume_Å3_per_atom": 9.75, "magnetic_order_without_4f_moments": "none", "dimensions_of_bonding": 3, "is_polar": true, "nearest_neighbours_Å": {"N–H": 1.01, "H–C": 1.09, "C–O": 1.25, "Ho–O": 2.29}, "neighbours": {"N": "2 H at 1.01 and 1.02 Å (121° apart) and 1 C at 1.31 Å", "H1, H2 and H4": "1 C at 1.09 to 1.10 Å", "H3 and H5": "1 N at 1.01 to 1.02 Å, facing 1 O at 2.00 to 2.11 Å (N–H···O 150 to 167°)", "Ho": "8 O (2 at 2.29, 2 at 2.33 and 4 at 2.40 Å)", "C1 and C3": "1 H at 1.09 to 1.10 Å and 2 O at 1.25 to 1.26 Å (O–C–O 124 to 125°)", "C2": "1 H at 1.10 Å, 1 O at 1.25 Å and 1 N at 1.31 Å (O–C–N 125°)", "O1, O2, O3 and O4": "1 C at 1.25 to 1.26 Å and 1 Ho at 2.29 to 2.40 Å"}, "lowest_mixture_of_other_formulas": [{"formula": "NH4HCO3", "space_group": "Pccn", "share_of_atoms": 0.4, "formation_energy_eV_per_atom": -0.936, "structure_is_from": "the Materials Project"}, {"formula": "Ho(CO3)(OH)", "space_group": "P2_12_12_1", "share_of_atoms": 0.28, "formation_energy_eV_per_atom": -2.362, "structure_is_by_analogy": true}, {"formula": "NH4CH2O2N", "space_group": "Ibam", "share_of_atoms": 0.22, "formation_energy_eV_per_atom": -0.701, "structure_is_from": "the Materials Project"}, {"formula": "C", "share_of_atoms": 0.1}], "energy_above_that_mixture_meV_per_atom": 121}, "measured": ["Measured at an unlisted temperature: a = 11.249 Å, b = 7.130 Å, c = 6.573 Å and β = 109.51° (Samarasekere et al., Crystal Growth & Design, 2015; COD 4512648). The relaxed volume is 1.9% smaller. In the measured cell, the relaxed fractional coordinates put every atom but H within 0.11 Å of its measured place, and every H within 0.24 Å. A measured place of H is often rough, above all where it was found with X-rays, which hardly see H and put it too near the atom that it is bonded to.", "Measured: volume 9.94 Å³/atom (293 K, diffraction)."], "notes_on_the_results": {"notes": ["DFT reaches this structure both by itself and after a learned potential has taken the relaxation's first steps. No distortion of lower symmetry was looked for, except any that an order of spins or orbitals brings, so the crystal may be unstable against one.", "The formation energy is relative to N₂ molecules, H₂ molecules, hcp Ho (taken without spin, though weak 5d moments would lower it by about 20 meV per atom), graphite and O₂ molecules.", "Another structure of this formula, one from the Materials Project in space group C222_1, lies 7 meV per atom below the crystal. That structure has a formation energy of −1.076 eV per atom and 10.3 Å³ per atom, and is listed with 50 atoms in its primitive cell. On its own mesh of k-points, that structure's gap is 5.1 eV in r²SCAN. The Materials Project or the COD lists a sample in that space group.", "No moments survive from a start with parallel spins.", "The band gap is indirect, from the zone-boundary point k = (1, 0, −0.5) to a point near k = (0.01, 0.54, 0.5). The least direct gap lies at a point near k = (0.99, 0.39, −0.5). Here k is in the reciprocal axes of the conventional cell."]}, "run_times": {"relaxation_and_ground_state": ["The learned potential PET-OMat, first guess at the structure, which DFT may not use (25 atoms): 18 s on 4 vCPUs (AMD EPYC).", "Our DFT code, r²SCAN single point, 3 runs (25 atoms): from 8 s (48 k-points, spin-polarised) to 12 s (180 k-points) on 16 vCPUs (AMD EPYC), summing to 30 s.", "Our DFT code, r²SCAN relaxation, 2 runs (25 atoms, 9 steps): 12 s (24 k-points) and 18 s (48 k-points) on 16 vCPUs (AMD EPYC).", "Our DFT code, r²SCAN single point with band energies, 2 runs (25 atoms, 48 k-points): 12 s (bands at 46 k-points) and 18 s (bands at 98 k-points) on 16 vCPUs (AMD EPYC).", "Our DFT code, r²SCAN single point with band energies (25 atoms, 48 k-points, bands at 15 k-points): 20 s on 4 vCPUs (AMD EPYC).", "Together these used 27 vCPU-minutes."]}}